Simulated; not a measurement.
{"formula": "Cs2KCa2Br7", "space_group": "I4/mmm", "property": "Bader charges", "method": {"name": "r²SCAN+rVV10, with Bader's analysis of the density", "program": "our DFT code", "known_error": "In our tests on over 100 crystals, our DFT code's and VASP's mean charges of an element differed by 0.01 e in the median, and by about 0.3 e at most, in perchlorates, where our DFT code's match a calculation with all the electrons."}, "notes": ["A Bader charge is not an oxidation state: in a salt it's usually smaller, and in an alloy it also counts how the atoms share the space.", "Our own script averages the atoms' charges, and gives any maximum of the density on a bond between two like atoms of a non-metal or metalloid to those atoms.", "The remaining notes are on the crystal's structure and ground state.", "The gap of a halide in r²SCAN+rVV10 is typically 25 to 35% too narrow, by our tests."], "values": {"mean_charges_e": {"Cs": 0.86, "K": 0.91, "Ca": 1.54, "Br": -0.82}, "mean_basin_volumes_Å3": {"Cs": 41.0, "K": 26.9, "Ca": 13.0, "Br": 43.6}}, "structure": {"cell": {"a": 5.615, "c": 28.879}, "sites": [["Cs", "4e", 0, 0, 0.1805], ["K", "2a", 0, 0, 0], ["Ca", "4e", 0, 0, 0.4016], ["Br", "2b", 0, 0, 0.5], ["Br", "4e", 0, 0, 0.3035], ["Br", "8g", 0, 0.5, 0.0924]], "relaxed_in": "r²SCAN+rVV10", "starting_structure": "a calculated one from the Alexandria database"}, "ground_state": {"method": "r²SCAN+rVV10", "program": "our DFT code", "energy_above_hull_meV_per_atom": 43, "magnetic_order": "none"}, "notes_on_the_results": {"notes": ["The basins leave out 3% of the cell, where the density is under 0.001 electrons per bohr³."]}, "run_times": {"this_property": ["Our DFT code, r²SCAN+rVV10 single point with Bader charges (12 atoms, 100 k-points): 46 s on 4 vCPUs (Intel Xeon)."]}}